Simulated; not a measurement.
{"formula": "BaSrCdSbP", "space_group": "Cmc2_1", "property": "spin–orbit splittings at the band edges", "method": {"name": "r²SCAN with spin–orbit coupling", "program": "dft", "known_error": "In our tests on 11 semiconductors with no atom heavier than tellurium, r²SCAN's split-off energies were typically 5% under the measured ones (in Carrier and Wei, arXiv:cond-mat/0403409), while its gaps are usually too narrow, and its spin splittings have had only one test against measurement (Sakano et al., arXiv:1205.3005)."}, "notes": ["The bands, and so the gap, were made self-consistent with spin–orbit coupling, with no atom moved.", "The remaining notes are on the crystal's structure and ground state.", "Without spin–orbit coupling, a narrow gap in r²SCAN+rVV10 of a compound of Sb, Te, Hg or Tl can be too wide as well as too narrow."], "caution": "Some of these results are doubtful; see the notes after them.", "structure": {"cell": {"a": 4.592, "b": 17.256, "c": 7.998}, "sites": [["Ba", "4a", 0, 0.2209, 0], ["Sr", "4a", 0, 0.034, 0.3765], ["Cd", "4a", 0, 0.4073, 0.2124], ["Sb", "4a", 0, 0.4291, 0.5847], ["P", "4a", 0, 0.1621, 0.6253]], "relaxed_in": "r²SCAN+rVV10", "starting_structure": "a calculated one from the Open Quantum Materials Database"}, "values": {"r²SCAN_gap_without_the_coupling_eV": 0.78, "r²SCAN_gap_with_the_coupling_eV": 0.74, "valence_top_at": "Γ", "conduction_bottom_at": "Γ", "valence_spin_splitting_meV": 0, "valence_spin_splitting_coefficient_α_eV_Å": 0.21, "conduction_spin_splitting_meV": 0, "conduction_spin_splitting_coefficient_α_eV_Å": 0.18}, "ground_state": {"method": "r²SCAN+rVV10", "program": "dft", "energy_above_hull_meV_per_atom": 6, "magnetic_order": "none"}, "notes_on_the_results": {"notes": ["Without the coupling, the valence edge at Γ has three levels within 347 meV. With it, the second pair of levels there lies 295 meV lower than the first, and the third 488 meV lower. The closest fit to one threefold level has a split-off energy of 250 meV. That doesn't count as a value, since levels so far apart may be unrelated, and fit by chance.", "Without the coupling, the conduction edge isn't a threefold level that lies clear of the other bands, so it gets no split-off energy.", "Spins at the valence edge: the band's two branches lie within 1 meV of each other. Near Γ they part by 2αk, with a linear coefficient α of 0.21 eV Å along [1 0 0], 0.10 along [0 1 0], and next to nothing at right angles to both. The spins turn the opposite way to k as k goes round the point, in Dresselhaus's pattern. Their component along any one axis makes up at most 85% of their squared length, with each direction of k weighted by its splitting squared. But the spin–orbit field that splits the branches keeps less to one axis than the spins do, since they follow it more fully along some axes than along others. The field's share, which is the largest α² over the sum of α² along α's three principal axes, is 82%, and counts as the overall share. Rashba's pattern makes up 14% of the spins' squared length, with the same weights.", "Spins at the conduction edge: the band's two branches lie within 1 meV of each other. Near Γ they part by 2αk, with a linear coefficient α of 0.18 eV Å along [0 1 0], 0.11 along [1 0 0], and next to nothing at right angles to both. The spins circle round the point at right angles to k, in Rashba's pattern. Their component along any one axis makes up at most 73% of their squared length, with each direction of k weighted by its splitting squared. Rashba's pattern makes up 95% of the spins' squared length, with the same weights."]}, "run_times": {"this_property": ["r²SCAN single point, 2 runs (10 atoms): 9 s (36 k-points) and 25 s (144 k-points) on 4 vCPUs (Intel Xeon).", "r²SCAN single point with band energies (10 atoms, 80 k-points, bands at 96 k-points): 23 s on 16 vCPUs (Intel Xeon).", "r²SCAN single point with band energies (10 atoms, 80 k-points, bands at 4 k-points): 17 s on 4 vCPUs (Intel Xeon).", "r²SCAN+SOC single point with band energies (10 atoms, 48 k-points, with a search for the band edges over many further k-points): 87 s on 16 vCPUs (Intel Xeon).", "Together these used 33 vCPU-minutes."]}}